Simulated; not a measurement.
{"formula": "Y6SnS5", "space_group": "C2/m", "property": "plasma frequency and Fermi velocity", "method": {"name": "r²SCAN", "program": "The DFT code and BoltzTraP2 26.3.1", "known_error": "In our tests on 28 metals, its plasma frequencies missed the measured ones by 13% in the median and were mostly too high, most of all in the magnets Fe and FeSn, at 1.7 and 2.6 times the measured."}, "notes": ["BoltzTraP2 interpolated the bands from 1672 irreducible k-points. The sums over the Fermi surface are at 300 K, without spin–orbit coupling. The plasma frequency is Drude's, unscreened. All electrons are taken to have one mean free path λ, which isn't calculated. Correlations that make electrons heavier are left out."], "structure": {"cell": {"a": 6.935, "b": 12.001, "c": 6.934, "beta": 109.5}, "sites": [["Y", "4i", 0.2589, 0, 0.7418], ["Y", "8j", 0.2408, 0.328, 0.7408], ["Sn", "2a", 0, 0, 0], ["S", "2d", 0, 0.5, 0.5], ["S", "4g", 0, 0.3327, 0], ["S", "4h", 0, 0.1632, 0.5]], "relaxed_in": "r²SCAN", "starting_structure": "a calculated one from the Alexandria database"}, "values": {"plasma_frequency_eV": 3.9, "rms_fermi_velocity_1e5_m_per_s": 6.11, "resistivity_times_mean_free_path_1e-16_ohm_m2": 20.6, "lowest_plasma_frequency_eV": 3.69, "highest_plasma_frequency_eV": 4.23, "resistivity_times_mean_free_path_along_best_axis_1e-16_ohm_m2": 18.4, "resistivity_times_mean_free_path_along_worst_axis_1e-16_ohm_m2": 22.6}, "ground_state": {"method": "r²SCAN", "program": "dft", "energy_above_hull_meV_per_atom": 41, "magnetic_order": "none"}, "notes_on_the_results": {"notes": ["The plasma frequency is 4.23 eV at 9° from [101], 3.78 along b and 3.69 at 9° from [10−1], with a root mean square of 3.90. On their own k-mesh, these sums have 0.35 states per eV and atom at the Fermi level.", "The resistivity times λ is 18.4 × 10⁻¹⁶ Ω m² at 10° from [101], 21.2 along b and 22.6 at 10° from [10−1], with a harmonic mean of 20.6."]}, "run_times": {"this_property": ["r²SCAN single point with band energies, 7 runs (12 atoms, 192 k-points): from 9 s (bands at 84 k-points) to 1.8 min (bands at 1,672 k-points) on 16 vCPUs, summing to 3.9 min.", "BoltzTraP2, band interpolation and Boltzmann transport, 4 runs (12 atoms, 6 bands): from 5 s (84 irreducible k-points) to 12 s (1,672 irreducible k-points) on 4 vCPUs, summing to 28 s.", "Together these used 64 vCPU-minutes."]}}